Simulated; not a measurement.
{"formula": "Zr5Zn4Ga", "space_group": "P4/mmm", "property": "optical response and colour of a metal", "method": {"name": "r²SCAN", "program": "dft", "known_error": "In our tests on 21 metals, its reflectance near 633 nm missed the measured one by 4 percentage points in the median, but by 19 to 28 in copper, TiN and AuAl₂, and in an earlier test by 38 in VN."}, "notes": ["The spectrum is that of independent particles, without local fields or spin–orbit coupling. The free electrons' damping isn't calculated, but taken as 0.1 eV. The transitions between bands are smeared by 0.1 eV, and their lifetimes, which would smooth peaks and dips, are left out.", "A reflectance is a flat surface's at normal incidence, and the colour is that of its mirror reflection in daylight. They and ε are means over polarisations. The film is free-standing and has that mean ε, and the sunlight is AM1.5G. The sphere is far smaller than the wavelength, and a value for a range is a mean over photon energy.", "The lowest plasmon is taken as the first energy at which ε₁ rises through zero with an ε₂ under 2, or under 5 if that zero is sharp. The strongest peak of energy loss can lie far higher. Over 8 eV ε₁ often grazes zero, so the plasmon can be many eV wide, and another zero could have counted. Its energy hasn't been tested against measurement."], "values": {"unscreened_plasma_energy_of_free_electrons_eV": 2.89, "least_unscreened_plasma_energy_over_polarisations_eV": 2.18, "polarisation_of_plasmon_and_onset": "across c", "lowest_plasmon_eV": 15.27, "interband_onset_eV": null, "reflectance_percent": {"450 nm": 54, "550 nm": 57, "633 nm": 55, "650 nm": 54}, "permittivity_at_633_nm": {"ε1": 6.5, "ε2": 27}, "interband_ε2": {"0.5 eV": 38, "0.75 eV": 30, "1 eV": 25, "1.25 eV": 25, "1.5 eV": 30, "2 eV": 27, "3 eV": 16, "5 eV": 6.7}, "colour_CIELAB": {"L*": 80, "a*": -2, "b*": 2, "C*": 3}, "sunlight_absorbed_by_an_opaque_piece_percent": 45, "daylight_through_a_10_nm_film_percent": 17, "width_of_hyperbolic_range_eV": 0.0, "absorption_of_a_small_sphere_in_water_um2_per_um3": {"400 to 700 nm": 13, "700 to 1350 nm": 4.1}, "mean_interband_ε2_from_800_to_2500_nm": 28}, "structure": {"cell": {"a": 3.293, "c": 17.006}, "sites": [["Zr", "1a", 0, 0, 0], ["Zr", "2g", 0, 0, 0.1975], ["Zr", "2g", 0, 0, 0.3967], ["Zn", "2h", 0.5, 0.5, 0.0985], ["Zn", "2h", 0.5, 0.5, 0.2943], ["Ga", "1d", 0.5, 0.5, 0.5]], "relaxed_in": "r²SCAN", "starting_structure": "a calculated one from the Alexandria database"}, "ground_state": {"method": "r²SCAN", "program": "dft", "energy_above_hull_meV_per_atom": 52, "magnetic_order": "none"}, "notes_on_the_results": {"notes": ["The free electrons' plasma energy is 2.89 eV (3.2 across c and 2.2 along c). The plasmon is given for light polarised across c, where the crystal conducts best. That polarisation's ε₁ first rises through zero at 0.57 eV, but with an ε₂ of 41 that is too damped to count as a plasmon. The lowest zero that is sharp, or has little loss, is the plasmon at 15.27 eV.", "For light polarised across c, the ε₂ of the transitions between bands is already over 1 at 0.3 eV, the lowest energy that is looked at, so no onset is given. A clear window, in which it stays under 1 just above the plasmon, is looked for only where the plasmon lies under 5 eV.", "At 633 nm, depending on the polarisation, it reflects 54% across c and 57% along c, a contrast of 3 points.", "The absorption of a small sphere of it in water has no strong, clear peak between 0.5 and 5 eV, but rises to 76 μm² per μm³ by 5 eV. The sphere's plasmon needs ε₁ near −3.5 and a small ε₂.", "From 5.73 eV to 5.90 eV, ε₁ is negative for one polarisation and positive for another, and that is the widest of several such stretches. But to count as hyperbolic it has to be larger in size than ε₂ in both, and no such range is 0.05 eV wide. Within that stretch it comes nearest at 5.80 eV, where ε is 0.33 + 5.7i across c and −0.31 + 5.6i along c."]}, "run_times": {"this_property": ["r²SCAN single point with independent-particle optics (10 atoms, 507 k-points, 143 bands, k·p interpolation between the k-points): 1.7 min on 4 vCPUs (AMD EPYC)."]}}